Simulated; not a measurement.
{"formula": "CuInSe2", "space_group": "I-42d", "property": "the elastic constants, and the bulk, shear and Young's moduli", "method": {"name": "small strains, starting from the crystal as relaxed in r²SCAN+rVV10", "program": "our DFT code", "run_in": "r²SCAN+rVV10", "as_run": ["Our DFT code strained the relaxed crystal, in r²SCAN+rVV10."], "in_general": "The cell is strained slightly along each independent direction, its atoms are relaxed, and the elastic constants are read from the stresses, in the ground state's own method and magnetic order. The moduli are Hill's means for a dense polycrystal at 0 K. They say how a perfect crystal gives at first, and nothing of when it yields or breaks. Our DFT code, VASP or ABINIT gives the forces and stresses, and our own scripts fit the constants to them. Outside our DFT code they also relax the atoms, and they correct VASP's stress for its cutoff."}, "notes": ["Our DFT code strained the relaxed crystal, in r²SCAN+rVV10."], "values": {"bulk_modulus_in_GPa": 65, "shear_modulus_in_GPa": 23, "Young's_modulus_in_GPa": 61}, "structure": {"cell": {"a": 5.773, "c": 11.622}, "sites": [["Cu", "4a", 0, 0, 0], ["In", "4b", 0, 0, 0.5], ["Se", "8d", 0.2196, 0.25, 0.125]], "relaxed_in": "r²SCAN+rVV10", "starting_structure": "a measured one from the Crystallography Open Database"}, "notes_on_the_results": {"notes": ["Elastic constants in GPa (atoms relaxed under strains of about 2%, x along a and y in the plane of a and b): C₁₁ = 82.1, C₁₂ = 55.5, C₁₃ = 55.7, C₃₃ = 83.1, C₄₄ = 33.0, C₆₆ = 32.5.", "A polycrystal, by Hill's mean: bulk modulus 64.6 GPa, shear modulus 22.9 GPa, Young's modulus 61.4 GPa, Poisson's ratio 0.34."]}, "run_times": {"this_calculation": ["Our DFT code, r²SCAN+rVV10 relaxation in a fixed cell for the elastic constants, 4 runs (8 atoms, 12×12×12 k-mesh): from 2.6 min (5 steps) to 7.9 min (6 steps) on 16 vCPUs (Intel Xeon), summing to 24 min."]}}